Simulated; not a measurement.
{"formula": "La2Au3Ga4Ge", "space_group": "P-4m2", "property": "Bader charges", "method": {"name": "r²SCAN, with Bader's analysis of the density", "program": "our DFT code", "known_error": "In our tests on over 100 crystals, our DFT code's and VASP's mean charges of an element differed by 0.01 e in the median, and by about 0.3 e at most, in perchlorates, where our DFT code's match a calculation with all the electrons."}, "notes": ["Sites are numbered by element in the order of the structure's list, and are given only where an element's atoms differ by 0.05 e or more.", "A Bader charge is not an oxidation state: in a salt it's usually smaller, and in an alloy it also counts how the atoms share the space.", "Our own script averages the atoms' charges, and gives any maximum of the density on a bond between two like atoms of a non-metal or metalloid to those atoms.", "Electrons between the atoms, as in an electride, count as an atom's unless the density has a maximum there.", "The values leave out spin–orbit coupling."], "structure": {"cell": {"a": 4.466, "c": 10.422}, "sites": [["La", "2g", 0, 0.5, 0.2491], ["Au", "1a", 0, 0, 0], ["Au", "2g", 0, 0.5, 0.6277], ["Ga", "1c", 0.5, 0.5, 0.5], ["Ga", "1d", 0, 0, 0.5], ["Ga", "2g", 0, 0.5, 0.868], ["Ge", "1b", 0.5, 0.5, 0]], "relaxed_in": "r²SCAN", "starting_structure": "a calculated one from the Alexandria database"}, "values": {"mean_charges_e": {"La": 1.61, "Au": -1.26, "Ga": 0.26, "Ge": -0.49}, "charges_of_unlike_sites_e": {"Au1": -1.09, "Au2": -1.34, "Ga1": 0.32, "Ga2": 0.32, "Ga3": 0.21}, "mean_basin_volumes_Å3": {"La": 22.6, "Au": 25.7, "Ga": 16.0, "Ge": 21.4}}, "ground_state": {"method": "r²SCAN", "program": "our DFT code", "energy_above_hull_meV_per_atom": 12, "magnetic_order": "none"}, "run_times": {"this_property": ["Our DFT code, r²SCAN single point with Bader charges (10 atoms, 432 k-points): 44 s on 4 vCPUs (AMD EPYC)."]}}